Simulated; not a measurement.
{"formula": "ErPtF7", "space_group": "P2_1/c", "property": "electric field gradients and quadrupole couplings", "method": {"name": "r²SCAN", "program": "our DFT code", "known_error": "In our tests on 74 crystals, 83 quadrupole couplings of various elements lay typically 10% from the measured ones, and within 25% four times in five, though small ones can be far off."}, "notes": ["The gradients are for atoms at rest. Vzz is the tensor's principal value of largest size. A site's number counts its element's sites in the structure's order.", "Spin–orbit coupling is left out, which can move the gradients at and beside Pt. In our tests it moved some heavy elements' by next to nothing, and Bi's in Bi₂Se₃ by over half.", "The remaining notes are on the crystal's structure and ground state.", "Er is calculated as trivalent, with its 4f electrons held in the core, so their moment and levels are left out. Its PAW file is pslibrary's, regenerated with an added f projector that was set by agreement with VASP.", "The gap in r²SCAN is usually too narrow, but the 4f levels that are left out, above all Pr's and Tb's, can really lie inside a wide gap, and make the real one narrower still.", "With spin–orbit coupling a gap in r²SCAN is usually too narrow, so it needn't be nearer the real one than the gap without.", "The ground state's values with spin–orbit coupling are our DFT code's without it, plus the changes that VASP finds in r²SCAN, since our DFT code can't add it with our PAW files that hold 4f electrons in the core."], "caution": "The crystal's structure or ground state is in some doubt; see the notes after the results.", "structure": {"cell": {"a": 8.696, "b": 5.405, "c": 11.763, "beta": 117.58}, "sites": [["Er", "4e", 0.186, 0.2389, 0.2641], ["Pt", "4e", 0.2714, 0.7417, 0.0424], ["F", "4e", 0.0208, 0.7464, 0.9488], ["F", "4e", 0.0333, 0.5923, 0.7318], ["F", "4e", 0.2547, 0.5528, 0.1764], ["F", "4e", 0.2742, 0.0642, 0.4567], ["F", "4e", 0.2765, 0.0387, 0.1361], ["F", "4e", 0.2944, 0.563, 0.4131], ["F", "4e", 0.4779, 0.2246, 0.3598]], "relaxed_in": "r²SCAN", "starting_structure": "a calculated one from the Materials Project"}, "values": {"sites": {"Er": {"Vzz_1e21_V_per_m2": null}, "Pt": {"Vzz_1e21_V_per_m2": null}, "F1": {"Vzz_1e21_V_per_m2": 22.7, "asymmetry": 0.14, "Vzz_axis": "towards a neighbouring Pt"}, "F2": {"Vzz_1e21_V_per_m2": 5.43, "asymmetry": 0.48, "Vzz_axis": "at 16° to its shortest bond (to Er)"}, "F3": {"Vzz_1e21_V_per_m2": 21.6, "asymmetry": 0.03, "Vzz_axis": "towards a neighbouring Pt"}, "F4": {"Vzz_1e21_V_per_m2": 21.6, "asymmetry": 0.06, "Vzz_axis": "towards a neighbouring Pt"}, "F5": {"Vzz_1e21_V_per_m2": 22.6, "asymmetry": 0.11, "Vzz_axis": "towards a neighbouring Pt"}, "F6": {"Vzz_1e21_V_per_m2": 23.4, "asymmetry": 0.09, "Vzz_axis": "towards a neighbouring Pt"}, "F7": {"Vzz_1e21_V_per_m2": 22.9, "asymmetry": 0.04, "Vzz_axis": "towards a neighbouring Pt"}}}, "ground_state": {"method": "r²SCAN", "program": "our DFT code", "energy_above_hull_meV_per_atom": 0, "magnetic_order_without_4f_moments": "none"}, "notes_on_the_results": {"notes": ["In 10²¹ V/m², Vzz comes out as −10.8 (asymmetry 0.16) at Er. That isn't given as a value, since the 4f electrons are frozen as a round shell, which leaves out their own gradient.", "In 10²¹ V/m², Vzz comes out as −1.83 (asymmetry 0.76) at Pt. That isn't given as a value, since it's what is left of large parts that cancel, on which our codes have disagreed.", "By Löwdin's projections, F1's p orbital along the axis of Vzz holds 1.64 electrons, and the two across it 1.96 each on average; F6's p orbital along the axis of Vzz holds 1.64 electrons, and the two across it 1.96 each on average; F7's p orbital along the axis of Vzz holds 1.65 electrons, and the two across it 1.96 each on average. These counts move charge from anions to cations, so they compare only between sites with like neighbours, and to about 0.03 electron. In our tests such counts followed large changes of a gradient, but not always those of about 10%.", "The remaining notes are on the crystal's structure and ground state.", "The ground state's band edges weren't searched for again with spin–orbit coupling, so its gap with that may be too wide."]}, "run_times": {"this_property": ["Our DFT code, r²SCAN single point with electric field gradients (36 atoms, 96 k-points): 22 s on 16 vCPUs (AMD EPYC).", "Our DFT code, r²SCAN single point (36 atoms, 96 k-points): 36 s on 16 vCPUs (AMD EPYC).", "Together these used 15 vCPU-minutes."]}}